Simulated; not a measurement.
{"material": "amorphous In₇₁Sn₁₈Al₁₁ oxide", "nominal_atomic_percent": {"Al": 4.25, "In": 27.41, "O": 61.39, "Sn": 6.95}, "how_its_cells_were_made": "The learned potential PET-MAD-S 1.6 cooled 6 melts of about 101 atoms (starting temperature 3200 to 3600 K) at 72 to 220 K/ps, with its pressure corrected to DFT's, to 45% of their starting temperature, and then to 300 K in a few ps. VASP, in r²SCAN+rVV10 without spin, then relaxed each glass's atoms and volume at 0 K. Springs kept the hot anions from pairing. So fast a quench leaves more disorder than a real glass has, and the composition may really crystallise or unmix.", "cell": "Number 5 of 6. One cell's values scatter about the glass's.", "atoms_in_the_cell": {"Al": 4, "In": 28, "O": 62, "Sn": 7}, "structure": {"method": "A learned potential's quench, last relaxed in r²SCAN+rVV10 by our DFT code.", "cubic_cell_side_angstrom": 10.869, "positions_angstrom": {"Al": [[3.54, 1.29, 7.74], [7.77, 8.2, 2.9], [1.24, 1.79, 6.4], [0.51, 9.44, 6.19]], "In": [[2.67, 5.55, 1.72], [2.15, 8.76, 1.04], [1.74, 10.15, 9.03], [2.55, 10.32, 4.39], [5.79, 6.42, 1.45], [7.78, 10.76, 0.99], [8.66, 5.23, 3.16], [4.77, 8.82, 6.77], [9.81, 4.33, 8.19], [2.72, 1.19, 0.98], [10.47, 1.5, 10.77], [1.67, 3.9, 9.33], [7.34, 7.38, 9.45], [9.96, 6.46, 0.5], [0.49, 4.88, 5.49], [5.1, 10.05, 9.63], [4.91, 9.71, 2.5], [10.15, 10.81, 3.5], [3.12, 7.19, 4.49], [0.47, 7.14, 8.63], [5.95, 2.43, 2.14], [0.13, 3.21, 2.69], [3.68, 6.75, 9.6], [5.73, 5.08, 4.42], [6.77, 10.6, 4.97], [7.93, 3.92, 10.8], [6.9, 1.24, 7.84], [0.04, 7.68, 3.47]], "O": [[4.26, 5.98, 3.14], [2.33, 5.84, 8.17], [2.11, 3.72, 2.5], [3.5, 3.18, 8.33], [3.11, 1.62, 6.0], [6.41, 8.49, 1.77], [4.49, 2.11, 0.55], [1.07, 2.62, 4.73], [0.64, 3.41, 7.24], [6.6, 3.16, 9.0], [5.94, 4.31, 0.72], [7.56, 1.97, 0.86], [0.84, 9.58, 3.04], [10.4, 6.13, 7.05], [8.82, 0.56, 7.94], [6.31, 10.15, 7.04], [7.26, 3.64, 3.6], [3.56, 10.16, 7.98], [9.65, 6.27, 4.65], [2.07, 8.7, 5.73], [8.64, 9.75, 2.53], [0.76, 0.21, 5.62], [2.72, 4.53, 5.45], [7.15, 6.03, 6.08], [0.14, 9.29, 7.92], [8.75, 0.77, 4.7], [1.4, 2.5, 10.83], [9.23, 7.26, 2.31], [7.17, 9.69, 10.03], [9.64, 4.49, 1.47], [8.09, 5.44, 8.82], [4.01, 10.13, 0.58], [3.16, 8.68, 2.93], [6.57, 1.71, 5.8], [1.37, 6.19, 4.01], [6.26, 0.39, 2.79], [9.56, 10.6, 10.62], [0.14, 5.37, 9.78], [6.94, 6.37, 3.22], [9.78, 3.74, 4.34], [7.46, 8.57, 4.64], [7.65, 6.28, 0.32], [9.65, 7.9, 9.83], [4.99, 1.17, 8.83], [3.22, 4.72, 10.61], [1.42, 10.6, 0.16], [3.91, 7.11, 0.74], [5.26, 8.02, 8.92], [8.21, 8.27, 7.7], [2.98, 1.03, 3.08], [1.04, 6.96, 1.4], [10.47, 1.4, 2.02], [4.67, 9.77, 4.78], [5.36, 4.09, 6.25], [9.48, 3.01, 9.76], [10.09, 8.76, 5.28], [4.3, 6.83, 6.17], [1.73, 1.17, 8.11], [8.37, 3.5, 6.85], [2.03, 8.15, 9.72], [4.76, 3.29, 3.6], [5.11, 5.31, 8.67]], "Sn": [[3.0, 2.81, 4.22], [8.21, 2.61, 5.06], [6.81, 4.66, 7.53], [4.81, 3.48, 10.0], [8.62, 7.42, 5.93], [9.06, 9.73, 8.88], [3.75, 4.96, 7.07]]}}, "density": {"method": "The volume that VASP's r²SCAN+rVV10 gave after the learned potential's quench.", "known_error": "It was 4% from the measured density (root mean square) in 45 oxide glasses and dense films.", "g_per_cm3": 6.65}, "thermal_conductivity": {"method": "Calculated by the harmonic theory of Allen and Feldman, in r²SCAN+rVV10 without spin, by our plane-wave PAW DFT code. That relaxed the cell's atoms again at its volume, to 0.003 eV/Å, and found its force constants by perturbation theory, at 500 eV and Γ. They were interpolated to 4×4×4 wavevectors, with the long-ranged forces of the Born charges. A mode's diffusivity sums its couplings to the others by the heat flux, and we gave that sum's delta function a Gaussian's standard deviation of 1.1 meV, which is four spacings of the lower half of the modes. The modes have Bose–Einstein statistics, and the structure is frozen at every temperature. Anharmonicity, the long free paths of sound waves, any electrons' heat and a film's interfaces are left out.", "known_error": "It usually reads low, and it failed its check on films. For about 55 bulk oxide glasses at room temperature, it gave a median 0.8 of the measured value, and 0.65 to 1.1 for eight in ten. About a quarter of those were measured as diffusivities, which we multiplied by our own heat capacities. For 19 oxide and nitride films the median was 0.8 too, but that range was 0.5 to 1.6, and it predicted the changes between one laboratory's films no better than assuming none. In–Zn and In–Ga–Zn oxides read 0.45 to 0.75, and no oxide of Hf or Zr could be checked. Other temperatures are nearly unchecked, and the cold values can be much lower still, as Si₃N₄'s was at 100 K.", "at_300_k_w_per_m_k": 0.829, "along_x_y_and_z_at_300_k_w_per_m_k": [0.867, 0.819, 0.801], "by_temperature_w_per_m_k": {"100 K": 0.452, "150 K": 0.602, "200 K": 0.707, "250 K": 0.779, "300 K": 0.829, "400 K": 0.889, "500 K": 0.922, "600 K": 0.941}}, "dielectric_response": {"method": "Perturbation theory in r²SCAN+rVV10 by our DFT code, on a shifted 2×2×2 mesh, with the ions' part from the harmonic modes at Γ. One soft mode can dominate that part in a cell.", "known_error": "These weren't themselves checked against measurements. In 356 oxide cells both constants were a median 2% above those of a method in VASP, whose static constant erred by about 25% against measured oxides. That one was 1.6 to 1.8 times too high for five of nine films with much La or Zr, and only 0.4 to 0.6 of the four highest measured constants, those of Nb₂O₅, SrTa₂O₆, LaLuO₃ and a bismuth borate.", "electronic_dielectric_constant": 4.4, "static_dielectric_constant": 15.8, "mean_born_charges_e": {"Al": 2.9, "In": 3.3, "O": -2.13, "Sn": 4.05}}, "notes_on_the_results": {"remarks": ["2 of the 6 melts showed Bragg peaks at first, and ended amorphous only when cooled again, faster."]}, "run_times": ["r²SCAN+rVV10 relaxation, perturbation theory with a field and Allen–Feldman sums in our DFT code (101 atoms): 620 s on 16 vCPUs (AMD EPYC)."]}